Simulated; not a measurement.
{"formula": "Sc5Co2Te", "space_group": "I4/mcm", "property": "magnetic ordering temperature, exchange couplings and magnons", "method": {"name": "r²SCAN linear response, with a classical Monte Carlo", "program": "The DFT code and UppASD 6.0.2"}, "notes": ["The spins are turned slightly, with all the electrons free to relax, and the energy is mapped on E = −Σ J e·e over pairs of unit vectors, so a positive J favours parallel spins.", "The Curie–Weiss temperature is much rougher than an ordering temperature, and can have the wrong sign where couplings compete.", "A coupling's neighbours are the number of such pairs that an atom of its first site has, on average.", "An element's sites are numbered as they come in the structure.", "The values leave out spin–orbit coupling.", "The remaining notes are on the crystal's structure and ground state.", "r²SCAN can give a metal moments that are too large, or that the real one lacks, and can choose the wrong order."], "caution": "Some of these results are doubtful; see the notes after them.", "structure": {"cell": {"a": 6.878, "c": 13.478}, "sites": [["Sc", "4c", 0, 0, 0], ["Sc", "16l", 0.157, 0.657, 0.1318], ["Co", "8h", 0.3614, 0.8614, 0], ["Te", "4a", 0, 0, 0.25]], "relaxed_in": "r²SCAN", "starting_structure": "a calculated one from the Alexandria database"}, "values": {"curie_temperature_K": 98, "mean_field_temperature_K": 136, "curie_weiss_temperature_K": 136, "model_keeps_the_order": true, "magnon_bandwidth_meV": 273, "spin_wave_stiffness_meV_Å2": 482, "exchange_stiffness_pJ_per_m": 1.2, "mean_spins_with_what_they_induce_μB": {"Co": 0.48}, "chief_couplings": [{"pair": "Co–Co", "distance_Å": 2.7, "neighbours": 1, "J_meV": 4.88}, {"pair": "Co–Co", "distance_Å": 3.77, "neighbours": 4, "J_meV": 6.23}, {"pair": "Co–Co", "distance_Å": 7.03, "neighbours": 1, "J_meV": -0.92}, {"pair": "Co–Co", "distance_Å": 7.08, "neighbours": 2, "J_meV": 1.57}, {"pair": "Co–Co", "distance_Å": 9.09, "neighbours": 4, "J_meV": 0.86}, {"pair": "Co–Co", "distance_Å": 9.73, "neighbours": 4, "J_meV": -0.48}]}, "ground_state": {"method": "r²SCAN", "program": "dft", "energy_above_hull_meV_per_atom": 52, "magnetic_order": "ferromagnetic", "kind_of_order_is_decided_in_this_method": false}, "notes_on_the_results": {"notes": ["In this calculation it is a metal. The moment on Sc1 (0.22 μB) counts as induced, and not as a spin. Induced moments are by Hirshfeld's partitioning.", "All of one atom's couplings add up to: Co +35.1 meV. The model fades them out between 12 and 24 Å, and each sum is of the faded ones, though the chief couplings are given whole.", "In the model this order is stable against every small turn, so no spiral, canting or other order lies lower.", "Moments this small change their size as they turn, which the model leaves out, so the temperatures may be wrong by a factor of two or more.", "The magnons are from linear spin-wave theory without anisotropy. Their stiffness is the geometric mean of three principal values that run from 330 to 580 meV Å². The higher magnons would be broadened by the electrons' spin flips. The model holds these small moments at a fixed size, so its magnons may be far off.", "The response is on a k-mesh of 343 points, with a smearing of 0.1 eV.", "A metal's distant couplings converge slowly. In our test on 142 metals of up to 16 atoms, by the force theorem, a k-mesh 1.5 times as fine, with the couplings faded out by 36 Å, changed the mean-field temperature by a median 1%. It changed those stiffnesses and magnon speeds that we would give as values by a median 3%, and one in ten by over 14%, and it reversed the order's stability against small turns in 9 of the metals.", "The remaining notes are on the crystal's structure and ground state.", "The magnetic order is undecided, since the lowest states are too close to rank with confidence."]}, "run_times": {"this_property": ["r²SCAN single point (16 atoms, 75 k-points, spin-polarised, light settings): 15 s on 4 vCPUs (AMD EPYC).", "r²SCAN single point with exchange couplings (16 atoms, 7×7×7 k-mesh, spin-polarised): 9.6 min on 16 vCPUs (Intel Xeon).", "UppASD, classical Heisenberg Monte Carlo temperature scan with the model's ground state and spin waves (4 spins and 1,454 couplings per cell, supercells of some thousands of spins): 8.7 min on 2 vCPUs (AMD EPYC).", "Together these used 2.9 vCPU-hours."]}}